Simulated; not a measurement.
{"formula": "LiLaMg2Ge2", "space_group": "P-3m1", "property": "plasma frequency and Fermi velocity", "method": {"name": "r²SCAN", "program": "The DFT code and BoltzTraP2 26.3.1", "known_error": "In our tests on 28 metals, its plasma frequencies missed the measured ones by 13% in the median and were mostly too high, most of all in the magnets Fe and FeSn, at 1.7 and 2.6 times the measured."}, "notes": ["BoltzTraP2 interpolated the bands from 506 irreducible k-points. The sums over the Fermi surface are at 300 K, without spin–orbit coupling. The plasma frequency is Drude's, unscreened. All electrons are taken to have one mean free path λ, which isn't calculated. Correlations that make electrons heavier are left out."], "caution": "Some of these results are doubtful; see the notes after them.", "values": {"plasma_frequency_eV": 1.13, "rms_fermi_velocity_1e5_m_per_s": 4.12, "resistivity_times_mean_free_path_1e-16_ohm_m2": 164, "lowest_plasma_frequency_eV": 1.0, "highest_plasma_frequency_eV": 1.36, "resistivity_times_mean_free_path_along_best_axis_1e-16_ohm_m2": 120, "resistivity_times_mean_free_path_along_worst_axis_1e-16_ohm_m2": 202}, "structure": {"cell": {"a": 4.528, "c": 7.278}, "sites": [["Li", "1a", 0, 0, 0], ["La", "1b", 0, 0, 0.5], ["Mg", "2d", "1/3", "2/3", 0.1475], ["Ge", "2d", "1/3", "2/3", 0.7526]], "relaxed_in": "r²SCAN", "starting_structure": "a calculated one from the Alexandria database"}, "ground_state": {"method": "r²SCAN", "program": "dft", "energy_above_hull_meV_per_atom": 0, "magnetic_order": "none"}, "notes_on_the_results": {"notes": ["The plasma frequency is 1.00 eV in the ab plane and 1.36 along c, with a root mean square of 1.13. On their own k-mesh, these sums have 0.062 states per eV and atom at the Fermi level.", "The resistivity times λ is 202 × 10⁻¹⁶ Ω m² in the ab plane and 120 along c, with a harmonic mean of 164.", "In this method it has few carriers, whose number rests on a slight overlap of the bands, so these figures are only rough."]}, "run_times": {"this_property": ["r²SCAN single point with band energies, 2 runs (6 atoms, 450 k-points): 5 s (bands at 80 k-points) and 9 s (bands at 202 k-points) on 4 vCPUs (AMD EPYC).", "r²SCAN single point with band energies, 3 runs (6 atoms, 450 k-points): from 6 s (bands at 506 k-points) to 13 s (bands at 320 k-points) on 16 vCPUs, summing to 29 s.", "BoltzTraP2, band interpolation and Boltzmann transport, 3 runs (6 atoms, 4 bands): from 2 s (80 irreducible k-points) to 3 s (506 irreducible k-points) on 4 vCPUs (AMD EPYC), summing to 7 s.", "Together these used 9.1 vCPU-minutes."]}}